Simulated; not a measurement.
{"formula": "WMoSe4", "space_group": "P-6m2", "property": "Seebeck coefficient against doping and temperature", "of": {"carriers": "electrons"}, "method": {"name": "Boltzmann equation at a constant relaxation time, on r²SCAN's bands with spin–orbit coupling and without rVV10", "program": "The DFT code and BoltzTraP2 26.3.1", "known_error": "In our tests on 18 doped crystals with gaps under 1 eV in r²SCAN, it missed 76 measured coefficients by 24 μV/K in the median, and nine in ten by under 100. Our checks add no k-points between the lines that a note describes, so a value can occasionally be off by several times what they show, above all where many bands cross near an edge, as in a supercell."}, "notes": ["Each mass is that of one parabolic band with as many electrons and the same conductivity or Seebeck coefficient. Those are of the electrons alone, and count the undoped crystal's own among them.", "The values without an axis are for grains of all orientations side by side.", "While one sign of carrier conducts, the coefficient depends on how the relaxation time changes with energy, and not on its length. The second set of values has scattering in proportion to the density of states, which in doped crystals missed measurements by more, nearly always falling short, and sometimes had the wrong sign.", "The highest power factor is sought among the dopings of 10¹⁷ to 10²¹ per cm³ that give the coefficient the carriers' own sign, and leave the Fermi level within 0.5 eV of the gap.", "Doping only moves the Fermi level in the static crystal's bands, which is crude at 10²¹ per cm³. Phonon drag and polarons are left out, and whether the crystal can be so doped or so heated isn't calculated."], "caution": "Some of these results are doubtful; see the notes after them.", "values": {"net_doping_per_cm3": [1e+18, 1e+19, 1e+20, 1e+21], "seebeck_coefficient_microvolt_per_K": {"300 K": [-596, -400, -216, -74], "600 K": [-698, -500, -305, -127], "900 K": [-471, -544, -351, -162]}, "seebeck_coefficient_with_scattering_by_density_of_states_microvolt_per_K": {"300 K": [-500, -306, -139, -38], "600 K": [-621, -424, -233, -74], "900 K": [-126, -470, -288, -108]}, "seebeck_coefficient_by_axis_microvolt_per_K": {"a": {"300 K": [-600, -403, -217, -72], "600 K": [-697, -500, -304, -127], "900 K": [-428, -543, -352, -164]}, "c": {"300 K": [-584, -389, -213, -80], "600 K": [-699, -501, -307, -128], "900 K": [-629, -545, -350, -159]}}, "conductivity_over_relaxation_time_1e18_per_ohm_m_s": {"300 K": [0.041, 0.41, 4.0, 33], "600 K": [0.035, 0.34, 3.4, 29], "900 K": [0.043, 0.29, 2.8, 25]}, "conductivity_over_relaxation_time_by_axis_1e18_per_ohm_m_s": {"a": {"300 K": [0.047, 0.47, 4.6, 38], "600 K": [0.04, 0.39, 3.9, 33], "900 K": [0.051, 0.33, 3.2, 28]}, "c": {"300 K": [0.03, 0.3, 2.8, 24], "600 K": [0.025, 0.25, 2.4, 21], "900 K": [0.027, 0.2, 2.0, 18]}}, "undoped_seebeck_coefficient_microvolt_per_K": {"600 K": -91, "900 K": -35}, "undoped_seebeck_coefficient_with_scattering_by_density_of_states_microvolt_per_K": {"600 K": 380, "900 K": 324}, "undoped_seebeck_coefficient_by_axis_microvolt_per_K": {"a": {"600 K": -9, "900 K": 36}, "c": {"600 K": -468, "900 K": -413}}, "undoped_conductivity_over_relaxation_time_1e18_per_ohm_m_s": {"600 K": 0.00075, "900 K": 0.032}, "undoped_conductivity_over_relaxation_time_by_axis_1e18_per_ohm_m_s": {"a": {"600 K": 0.00093, "900 K": 0.041}, "c": {"600 K": 0.0004, "900 K": 0.016}}, "undoped_carriers_of_each_sign_per_cm3": {"600 K": 1.1e+16, "900 K": 5.6e+17}, "fermi_level_above_the_conduction_band_bottom_eV": {"300 K": [-0.11, -0.04, 0.02, 0.14], "600 K": [-0.28, -0.16, -0.04, 0.12], "900 K": [-0.47, -0.31, -0.13, 0.08]}, "conductivity_mass_in_electron_masses": {"300 K": [0.68, 0.68, 0.71, 0.85], "600 K": [0.82, 0.82, 0.83, 0.96], "900 K": [0.99, 0.99, 1.0, 1.1]}, "seebeck_mass_in_electron_masses": {"300 K": [2.2, 2.2, 2.4, 2.6], "600 K": [2.4, 2.4, 2.5, 2.4], "900 K": [2.4, 2.4, 2.4, 2.3]}, "highest_power_factor_over_relaxation_time_1e10_W_per_m_K2_s": {"300 K": 23, "600 K": 50, "900 K": 66}, "doping_at_that_power_factor_per_cm3": {"300 K": 4e+20, "600 K": 6e+20, "900 K": 8e+20}, "seebeck_coefficient_at_that_power_factor_microvolt_per_K": {"300 K": -131, "600 K": -163, "900 K": -177}, "gap_of_these_bands_eV": 0.98}, "structure": {"cell": {"a": 3.305, "c": 13.125}, "sites": [["W", "1a", 0, 0, 0], ["Mo", "1d", "1/3", "2/3", 0.5], ["Se", "2h", "1/3", "2/3", 0.1267], ["Se", "2i", "2/3", "1/3", 0.3737]], "relaxed_in": "r²SCAN+rVV10", "starting_structure": "a calculated one from the Open Quantum Materials Database"}, "ground_state": {"method": "r²SCAN+rVV10", "program": "dft", "energy_above_hull_meV_per_atom": 3, "magnetic_order": "none"}, "notes_on_the_results": {"notes": ["The undoped crystal's own electrons and holes change the coefficient by 10 μV/K or more up to 10¹⁸ per cm³ at 900 K, and the second set's often at heavier doping and lower temperature too. Those values hang on the gap, and on giving electrons and holes the same relaxation time. r²SCAN usually makes a gap too narrow. HSE06 gives these bands a gap of 1.27 eV.", "The bands have a gap of 0.98 eV, against a gap of 1.05 eV without spin–orbit coupling.", "The sums count the calculated bands' states within 1.2 eV of the band edges, with BoltzTraP2's limit on the Fermi function's argument (fd._FD_XMAX) set to 60. For the second set, our script finds the mean squared velocity at each energy in bins of 0.005 meV, on up to eight randomly shifted k-meshes.", "BoltzTraP2 interpolated the bands from 721 k-points that symmetry leaves distinct, and misses further points near the edges by about 1 meV. The crystal's lattice planes lie up to 13.1 Å apart, so each k-point near a band edge was put on a line of 12 across the zone, at right angles to those planes. As a check, the sums were repeated with lines of half as many, and with a Fourier series that is smoother from one line to the next, each time with other random shifts. That changes the given tables of Seebeck coefficients and conductivities by 2% or less, with a coefficient's size taken as at least 86 μV/K and at most 500.", "The undoped values hang on the gap, and the coefficient above all on the assumption that electrons and holes have the same relaxation time. At 600 and 900 K the two sets disagree even in its sign, so the bands alone don't settle it. At 600 K they hold only for a perfect crystal, since a real one's defects can outnumber so few carriers. At 300 K so few carriers cross the gap that they aren't given.", "The remaining notes are on the crystal's structure and ground state.", "The crystal's relaxation began in space group Amm2 with 6 atoms in the primitive cell, and ended within 0.03 Å of the higher symmetry of space group P-6m2.", "At its size, the gap in r²SCAN+rVV10 is typically 20 to 40% too narrow, by our tests, and can be under half the real one."]}, "run_times": {"this_property": ["r²SCAN single point, 2 runs (6 atoms): 6 s (96 k-points) and 13 s (363 k-points) on 4 vCPUs (AMD EPYC).", "r²SCAN single point with band energies, 3 runs (6 atoms, 96 k-points): from 12 s (bands at 131 k-points) to 16 s (bands at 56 k-points) on 4 vCPUs (AMD EPYC), summing to 42 s.", "r²SCAN+SOC single point with band energies, 2 runs (6 atoms, 96 k-points): 19 s (bands at 72 k-points) and 40 s (bands at 227 k-points) on 16 vCPUs (AMD EPYC).", "r²SCAN+SOC single point with band energies, 2 runs (6 atoms, 96 k-points, bands at 230 k-points): 4.6 to 5.2 min each on 4 vCPUs (Intel Xeon).", "BoltzTraP2, band interpolation and Boltzmann transport, 3 runs (6 atoms, 14 bands): from 19 s (412 irreducible k-points) to 28 s (721 irreducible k-points) on 4 vCPUs (AMD EPYC), summing to 69 s.", "Together these used 64 vCPU-minutes."]}}